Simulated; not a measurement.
{"material": "β-Al₀.₂₅Ga₁.₇₅O₃/β-AlGaO₃ on β-Al₀.₂₅Ga₁.₇₅O₃(−201)", "family": "junctions of β-Ga₂O₃'s alloys", "design": {"substrate": "beta-Al0.25Ga1.75O3", "face": "-201", "first": "beta-Al0.25Ga1.75O3", "second": "beta-AlGaO3"}, "junction": "β-Al₀.₂₅Ga₁.₇₅O₃/β-AlGaO₃ on β-Al₀.₂₅Ga₁.₇₅O₃(−201)", "structure": "β-gallia", "substrate": "β-Al₀.₂₅Ga₁.₇₅O₃", "face": "(−201)", "method": {"program": "dft", "version": "0.2.0 for most permittivities and relaxations of superlattices", "settings": "PAW at 520 eV. Each layer is relaxed in r²SCAN as a strained bulk crystal. Its band edges are those of a dielectric-dependent hybrid, which is PBE0 with its share of exact exchange set once to the inverse of the layer's electronic permittivity in r²SCAN. r²SCAN adds the shifts from a finer k-mesh and from spin–orbit coupling. The potentials at the atoms of an r²SCAN superlattice line up the two layers, whose middles are held while the interfaces relax, and the barriers are the mean of its two interfaces'."}, "check_against_measurements": {"summary": "The barrier for electrons was compared with 10 measured junctions of β-(Al,Ga)₂O₃ on β-Ga₂O₃ (Bhuiyan et al., 2020, 2021 and 2023; Wakabayashi et al., 2018), each a valence offset from photoemission plus measured gaps, with up to 52% Al, which was rounded to eighths. Its mean error was 0.07 eV in a value and 0.12 eV in a change between two junctions, but nine of the ten come from one laboratory and are uncertain by 0.15 to 0.2 eV, and four are on (100), which isn't offered here since its calculated value depends by up to 0.2 eV on where the alloy's cell is cut. The barrier for holes, on which the type of alignment rests, failed its check, and the face's effect, alloys with In or more Al, other substrates and the gaps are unchecked.", "properties": {"barrier for electrons": {"bar": "met", "least_change_taken_as_resolved": "0.2 eV"}}, "failed": {"barrier for holes": "an error in a change of 0.133 eV, against a bar of 0.06 and 0.125 for predicting no change"}}, "warnings": "An alloy is one small ordered cell, the interfaces are undoped, and the atoms don't vibrate. Whether a layer could be grown, or would relax its strain, separate or take another structure, is untested.", "definitions": "The barrier for electrons is the second layer's conduction edge less the first's, and that for holes is the first's valence edge less the second's. Of the four methods, the last is the result, and the only one that the check against measurements speaks of. The substrate only sets the lattice in the plane. Strain is positive under tension, against a lattice that in an alloy is interpolated linearly between calculated ones.", "barriers_from_the_first_layer_into_the_second_eV": {"r²SCAN": {"electrons": 0.654, "holes": -0.059}, "HSE06": {"electrons": 0.616, "holes": -0.04}, "dielectric-dependent hybrid": {"electrons": 0.712, "holes": 0.126}, "that hybrid with spin–orbit coupling": {"electrons": 0.712, "holes": 0.126}}, "calculated_alignment": "straddling (type I)", "layers": [{"material": "β-Al₀.₂₅Ga₁.₇₅O₃", "is_an_ordered_model_of_an_alloy": true, "strains_along_the_cell_vectors_in_the_plane_percent": [0.0, 0.0], "principal_strains_in_the_plane_percent": [0.0, 0.0], "strain_along_the_growth_percent": -0.02, "mean_bonds_A": {"Al–O": 1.944, "Ga–O": 1.994, "Ga–O in tetrahedra": 1.844}, "electronic_permittivity_r2scan": 3.66, "share_of_exact_exchange": 0.273, "orbitals_of_the_edges_r2scan": {"valence": {"O 2p": 0.985, "Ga 4p": 0.006, "Ga 3d": 0.006}, "conduction": {"O 2s": 0.314, "O 2p": 0.026, "Al 3s": 0.04, "Ga 4s": 0.607, "Ga 4p": 0.013}}, "gap_eV": {"r²SCAN": 3.2, "HSE06": 4.341, "dielectric-dependent hybrid": 5.305, "that hybrid with spin–orbit coupling": 5.306}, "structure_before_relaxing_A": {"symbols": ["O", "O", "O", "O", "O", "O", "O", "O", "O", "O", "O", "O", "Al", "Ga", "Ga", "Ga", "Ga", "Ga", "Ga", "Ga"], "cell": [[14.667511, 0.0, 0.0], [0.0, 3.023, 0.0], [3.412467, 0.0, 4.671327]], "positions": [[3.277985, 0.0, 1.013678], [10.61174, 1.5115, 1.013678], [12.998115, 0.0, 1.027692], [5.664359, 1.5115, 1.027692], [8.179389, 0.0, 1.237902], [15.513145, 1.5115, 1.237902], [9.900589, 0.0, 3.433425], [2.566833, 1.5115, 3.433425], [5.081864, 0.0, 3.643635], [12.415619, 1.5115, 3.643635], [14.801993, 0.0, 3.657649], [7.468238, 1.5115, 3.657649], [5.007429, 0.0, 0.028028], [12.341184, 1.5115, 0.028028], [13.07255, 0.0, 4.643299], [5.738794, 1.5115, 4.643299], [14.661235, 0.0, 1.798461], [7.327479, 1.5115, 1.798461], [3.418743, 0.0, 2.872866], [10.752499, 1.5115, 2.872866]]}, "structure_after_relaxing_A": {"symbols": ["O", "O", "O", "O", "O", "O", "O", "O", "O", "O", "O", "O", "Al", "Ga", "Ga", "Ga", "Ga", "Ga", "Ga", "Ga"], "cell": [[14.667511, 0.0, 0.0], [0.0, 3.023, 0.0], [3.418365, 0.0, 4.670332]], "positions": [[3.348426, 0.0, 0.992614], [10.602073, 1.5115, 1.027142], [13.016081, 0.0, 1.026206], [5.652694, 1.5115, 0.965812], [8.155614, -0.0, 1.240711], [15.542007, 1.5115, 1.22541], [9.848646, -0.0, 3.478778], [2.58586, 1.5115, 3.43336], [5.116913, 0.0, 3.625175], [12.385878, 1.5115, 3.645268], [14.798627, 0.0, 3.661733], [7.510431, 1.5115, 3.672366], [5.010356, -0.0, 0.008411], [12.346613, 1.5115, 0.019455], [13.047528, -0.0, 4.664963], [5.772477, 1.5115, 4.653606], [14.671639, 0.0, 1.803417], [7.281745, 1.5115, 1.811604], [3.452459, 0.0, 2.855527], [10.712692, 1.5115, 2.891764]]}}, {"material": "β-AlGaO₃", "is_an_ordered_model_of_an_alloy": true, "strains_along_the_cell_vectors_in_the_plane_percent": [1.42, 1.65], "principal_strains_in_the_plane_percent": [1.42, 1.65], "strain_along_the_growth_percent": -1.12, "mean_bonds_A": {"Al–O": 1.949, "Ga–O in tetrahedra": 1.851}, "electronic_permittivity_r2scan": 3.37, "share_of_exact_exchange": 0.297, "orbitals_of_the_edges_r2scan": {"valence": {"O 2p": 0.984, "Ga 3d": 0.01}, "conduction": {"O 2s": 0.308, "O 2p": 0.055, "Al 3s": 0.21, "Ga 4s": 0.423}}, "gap_eV": {"r²SCAN": 3.795, "HSE06": 4.918, "dielectric-dependent hybrid": 6.143, "that hybrid with spin–orbit coupling": 6.143}, "structure_before_relaxing_A": {"symbols": ["O", "O", "O", "O", "O", "O", "O", "O", "O", "O", "O", "O", "Al", "Al", "Al", "Al", "Ga", "Ga", "Ga", "Ga"], "cell": [[14.667511, 0.0, 0.0], [0.0, 3.023, 0.0], [3.340329, 0.0, 4.571754]], "positions": [[3.262331, 0.0, 0.992071], [10.596086, 1.5115, 0.992071], [12.982244, 0.0, 1.005786], [5.648489, 1.5115, 1.005786], [8.160273, 0.0, 1.211515], [15.494028, 1.5115, 1.211515], [9.847567, 0.0, 3.360239], [2.513812, 1.5115, 3.360239], [5.025596, 0.0, 3.565968], [12.359351, 1.5115, 3.565968], [14.745509, 0.0, 3.579683], [7.411754, 1.5115, 3.579683], [5.006996, 0.0, 0.027431], [12.340751, 1.5115, 0.027431], [13.000844, 0.0, 4.544323], [5.667089, 1.5115, 4.544323], [14.633462, 0.0, 1.760125], [7.299706, 1.5115, 1.760125], [3.374378, 0.0, 2.811629], [10.708134, 1.5115, 2.811629]]}, "structure_after_relaxing_A": {"symbols": ["O", "O", "O", "O", "O", "O", "O", "O", "O", "O", "O", "O", "Al", "Al", "Al", "Al", "Ga", "Ga", "Ga", "Ga"], "cell": [[14.667511, 0.0, 0.0], [0.0, 3.023, 0.0], [3.435719, 0.0, 4.562128]], "positions": [[3.306343, -0.0, 0.970176], [10.640098, 1.5115, 0.970176], [12.993099, -0.0, 0.953785], [5.659343, 1.5115, 0.953785], [8.232356, -0.0, 1.167395], [15.566112, 1.5115, 1.167395], [9.870874, -0.0, 3.394734], [2.537118, 1.5115, 3.394734], [5.110132, 0.0, 3.608343], [12.443887, 1.5115, 3.608343], [14.796887, 0.0, 3.591952], [7.463132, 1.5115, 3.591952], [4.98581, 0.0, 0.01459], [12.319565, 1.5115, 0.01459], [13.117421, -0.0, 4.547538], [5.783665, 1.5115, 4.547538], [14.66519, -0.0, 1.722855], [7.331434, 1.5115, 1.722855], [3.43804, -0.0, 2.839273], [10.771796, 1.5115, 2.839273]]}}], "superlattice": {"thicknesses_A": {"β-Al₀.₂₅Ga₁.₇₅O₃": 14.0, "β-AlGaO₃": 13.7}, "atoms_held": [1, 4, 7, 10, 13, 16, 19, 22, 25, 28, 31, 34, 37, 40, 43, 46, 49, 52, 55, 58, 61, 64, 67, 70, 73, 76, 79, 82, 85, 88, 91, 94, 97, 100, 103, 106, 109, 112, 115, 118], "structure_before_relaxing_A": {"symbols": ["O", "O", "O", "O", "O", "O", "O", "O", "O", "O", "O", "O", "O", "O", "O", "O", "O", "O", "O", "O", "O", "O", "O", "O", "O", "O", "O", "O", "O", "O", "O", "O", "O", "O", "O", "O", "Al", "Al", "Al", "Ga", "Ga", "Ga", "Ga", "Ga", "Ga", "Ga", "Ga", "Ga", "Ga", "Ga", "Ga", "Ga", "Ga", "Ga", "Ga", "Ga", "Ga", "Ga", "Ga", "Ga", "O", "O", "O", "O", "O", "O", "O", "O", "O", "O", "O", "O", "O", "O", "O", "O", "O", "O", "O", "O", "O", "O", "O", "O", "O", "O", "O", "O", "O", "O", "O", "O", "O", "O", "O", "O", "Al", "Al", "Al", "Al", "Al", "Al", "Al", "Al", "Al", "Al", "Al", "Al", "Ga", "Ga", "Ga", "Ga", "Ga", "Ga", "Ga", "Ga", "Ga", "Ga", "Ga", "Ga"], "cell": [[14.667511, 0.0, 0.0], [0.0, 3.023, 0.0], [5.894741, 0.0, 27.69738]], "positions": [[3.348426, 0.0, 0.992614], [6.766791, 0.0, 5.662946], [10.185156, 0.0, 10.333278], [10.602073, 1.5115, 1.027142], [14.020438, 1.5115, 5.697474], [2.771292, 1.5115, 10.367806], [13.016081, 0.0, 1.026206], [1.766935, 0.0, 5.696538], [5.1853, 0.0, 10.36687], [5.652694, 1.5115, 0.965812], [9.071059, 1.5115, 5.636144], [12.489424, 1.5115, 10.306476], [8.155614, 0.0, 1.240711], [11.573979, 0.0, 5.911043], [14.992344, 0.0, 10.581375], [0.874496, 1.5115, 1.22541], [4.292861, 1.5115, 5.895742], [7.711226, 1.5115, 10.566074], [9.848646, 0.0, 3.478778], [13.267011, 0.0, 8.14911], [16.685376, 0.0, 12.819442], [2.58586, 1.5115, 3.43336], [6.004225, 1.5115, 8.103692], [9.42259, 1.5115, 12.774024], [5.116913, 0.0, 3.625175], [8.535278, 0.0, 8.295507], [11.953643, 0.0, 12.965839], [12.385878, 1.5115, 3.645268], [15.804243, 1.5115, 8.3156], [4.555097, 1.5115, 12.985932], [14.798627, 0.0, 3.661733], [3.549481, 0.0, 8.332065], [6.967846, 0.0, 13.002397], [7.510431, 1.5115, 3.672366], [10.928796, 1.5115, 8.342698], [14.347161, 1.5115, 13.01303], [5.010356, 0.0, 0.008411], [8.428721, 0.0, 4.678743], [11.847086, 0.0, 9.349075], [12.346613, 1.5115, 0.019455], [1.097467, 1.5115, 4.689787], [4.515832, 1.5115, 9.360119], [13.047528, 0.0, 4.664963], [16.465893, 0.0, 9.335295], [5.216747, 0.0, 14.005627], [5.772477, 1.5115, 4.653606], [9.190842, 1.5115, 9.323938], [12.609207, 1.5115, 13.99427], [14.671639, 0.0, 1.803417], [3.422493, 0.0, 6.473749], [6.840858, 0.0, 11.144081], [7.281745, 1.5115, 1.811604], [10.70011, 1.5115, 6.481936], [14.118475, 1.5115, 11.152268], [3.452459, 0.0, 2.855527], [6.870824, 0.0, 7.525859], [10.289189, 0.0, 12.196191], [10.712692, 1.5115, 2.891764], [14.131057, 1.5115, 7.562096], [2.881911, 1.5115, 12.232428], [13.561438, 0.0, 14.981172], [16.997157, 0.0, 19.5433], [5.765365, 0.0, 24.105428], [6.227682, 1.5115, 14.981172], [9.663401, 1.5115, 19.5433], [13.09912, 1.5115, 24.105428], [8.580683, 0.0, 14.964781], [12.016402, 0.0, 19.526909], [15.452121, 0.0, 24.089037], [15.914438, 1.5115, 14.964781], [4.682646, 1.5115, 19.526909], [8.118365, 1.5115, 24.089037], [3.81994, 0.0, 15.178391], [7.255659, 0.0, 19.740519], [10.691378, 0.0, 24.302647], [11.153696, 1.5115, 15.178391], [14.589415, 1.5115, 19.740519], [18.025134, 1.5115, 24.302647], [5.458458, 0.0, 17.40573], [8.894177, 0.0, 21.967858], [12.329896, 0.0, 26.529986], [12.792213, 1.5115, 17.40573], [16.227932, 1.5115, 21.967858], [19.663651, 1.5115, 26.529986], [15.365227, 0.0, 17.619339], [18.800946, 0.0, 22.181467], [7.569154, 0.0, 26.743595], [8.031471, 1.5115, 17.619339], [11.46719, 1.5115, 22.181467], [14.902909, 1.5115, 26.743595], [10.384471, 0.0, 17.602948], [13.82019, 0.0, 22.165076], [17.255909, 0.0, 26.727204], [17.718227, 1.5115, 17.602948], [6.486435, 1.5115, 22.165076], [9.922154, 1.5115, 26.727204], [15.240905, 0.0, 14.025586], [4.009113, 0.0, 18.587714], [7.444832, 0.0, 23.149842], [7.907149, 1.5115, 14.025586], [11.342868, 1.5115, 18.587714], [14.778587, 1.5115, 23.149842], [8.705005, 0.0, 18.558534], [12.140724, 0.0, 23.120662], [15.576443, 0.0, 27.68279], [16.03876, 1.5115, 18.558534], [19.474479, 1.5115, 23.120662], [8.242687, 1.5115, 27.68279], [10.252774, 0.0, 15.733851], [13.688493, 0.0, 20.295979], [17.124212, 0.0, 24.858107], [17.586529, 1.5115, 15.733851], [6.354737, 1.5115, 20.295979], [9.790456, 1.5115, 24.858107], [13.693135, 0.0, 16.850269], [17.128854, 0.0, 21.412397], [5.897062, 0.0, 25.974525], [6.35938, 1.5115, 16.850269], [9.795099, 1.5115, 21.412397], [13.230818, 1.5115, 25.974525]]}, "structure_after_relaxing_A": {"symbols": ["O", "O", "O", "O", "O", "O", "O", "O", "O", "O", "O", "O", "O", "O", "O", "O", "O", "O", "O", "O", "O", "O", "O", "O", "O", "O", "O", "O", "O", "O", "O", "O", "O", "O", "O", "O", "Al", "Al", "Al", "Ga", "Ga", "Ga", "Ga", "Ga", "Ga", "Ga", "Ga", "Ga", "Ga", "Ga", "Ga", "Ga", "Ga", "Ga", "Ga", "Ga", "Ga", "Ga", "Ga", "Ga", "O", "O", "O", "O", "O", "O", "O", "O", "O", "O", "O", "O", "O", "O", "O", "O", "O", "O", "O", "O", "O", "O", "O", "O", "O", "O", "O", "O", "O", "O", "O", "O", "O", "O", "O", "O", "Al", "Al", "Al", "Al", "Al", "Al", "Al", "Al", "Al", "Al", "Al", "Al", "Ga", "Ga", "Ga", "Ga", "Ga", "Ga", "Ga", "Ga", "Ga", "Ga", "Ga", "Ga"], "cell": [[14.667511, 0.0, 0.0], [0.0, 3.023, 0.0], [5.894741, 0.0, 27.69738]], "positions": [[3.313727, -0.0, 0.990375], [6.766791, 0.0, 5.662946], [10.178422, 0.0, 10.34061], [10.560389, 1.5115, 1.029795], [14.020438, 1.5115, 5.697474], [2.773411, 1.5115, 10.363122], [13.018058, 0.0, 1.050341], [1.766935, 0.0, 5.696538], [5.185384, -0.0, 10.365877], [5.656362, 1.5115, 0.986279], [9.071059, 1.5115, 5.636144], [12.48668, 1.5115, 10.300115], [8.197168, 0.0, 1.215511], [11.573979, 0.0, 5.911043], [14.994897, 0.0, 10.578784], [0.922292, 1.5115, 1.204456], [4.292861, 1.5115, 5.895742], [7.709184, 1.5115, 10.556735], [9.846477, 0.0, 3.481835], [13.267011, 0.0, 8.14911], [16.698412, 0.0, 12.810121], [2.586825, 1.5115, 3.437299], [6.004225, 1.5115, 8.103692], [9.374282, 1.5115, 12.789591], [5.112351, -0.0, 3.62503], [8.535278, 0.0, 8.295507], [11.929999, -0.0, 12.950487], [12.379796, 1.5115, 3.647629], [15.804243, 1.5115, 8.3156], [4.584522, 1.5115, 12.957772], [14.802726, -0.0, 3.650197], [3.549481, 0.0, 8.332065], [7.019107, 0.0, 12.991534], [7.512691, 1.5115, 3.662328], [10.928796, 1.5115, 8.342698], [14.33925, 1.5115, 12.994493], [4.993192, 0.0, 0.040275], [8.428721, 0.0, 4.678743], [11.843453, -0.0, 9.348107], [12.321562, 1.5115, 0.054046], [1.097467, 1.5115, 4.689787], [4.51686, 1.5115, 9.355164], [13.04745, -0.0, 4.659279], [16.465893, 0.0, 9.335295], [5.261777, 0.0, 13.968048], [5.771225, 1.5115, 4.647268], [9.190842, 1.5115, 9.323938], [12.599229, 1.5115, 13.973329], [14.704486, 0.0, 1.78449], [3.422493, 0.0, 6.473749], [6.843811, -0.0, 11.135615], [7.313834, 1.5115, 1.795891], [10.70011, 1.5115, 6.481936], [14.11593, 1.5115, 11.135123], [3.447775, -0.0, 2.855705], [6.870824, 0.0, 7.525859], [10.251486, -0.0, 12.206378], [10.707461, 1.5115, 2.894636], [14.131057, 1.5115, 7.562096], [2.897417, 1.5115, 12.222986], [13.599801, 0.0, 14.983531], [16.997157, 0.0, 19.5433], [5.772292, -0.0, 24.099313], [6.27238, 1.5115, 14.976483], [9.663401, 1.5115, 19.5433], [13.097235, 1.5115, 24.110351], [8.587308, -0.0, 14.936206], [12.016402, 0.0, 19.526909], [15.452978, 0.0, 24.089907], [15.910517, 1.5115, 14.943584], [4.682646, 1.5115, 19.526909], [8.120808, 1.5115, 24.094981], [3.776912, 0.0, 15.203156], [7.255659, 0.0, 19.740519], [10.689098, 0.0, 24.305433], [11.111072, 1.5115, 15.198758], [14.589415, 1.5115, 19.740519], [18.027163, 1.5115, 24.313554], [5.459929, -0.0, 17.400572], [8.894177, 0.0, 21.967858], [12.314088, -0.0, 26.539191], [12.791723, 1.5115, 17.401821], [16.227932, 1.5115, 21.967858], [19.71514, 1.5115, 26.515356], [15.369231, 0.0, 17.620113], [18.800946, 0.0, 22.181467], [7.593496, 0.0, 26.760723], [8.035776, 1.5115, 17.617635], [11.46719, 1.5115, 22.181467], [14.868377, 1.5115, 26.774168], [10.381523, 0.0, 17.612675], [13.82019, 0.0, 22.165076], [17.202094, -0.0, 26.739636], [17.715242, 1.5115, 17.613048], [6.486435, 1.5115, 22.165076], [9.930184, 1.5115, 26.745078], [15.257808, -0.0, 13.993848], [4.009113, 0.0, 18.587714], [7.447812, 0.0, 23.149874], [7.935304, 1.5115, 13.990351], [11.342868, 1.5115, 18.587714], [14.778897, 1.5115, 23.155125], [8.705678, 0.0, 18.563952], [12.140724, 0.0, 23.120662], [15.529633, -0.0, 27.721163], [16.040302, 1.5115, 18.565208], [19.474479, 1.5115, 23.120662], [8.257096, 1.5115, 27.702524], [10.225339, -0.0, 15.750053], [13.688493, 0.0, 20.295979], [17.121322, 0.0, 24.868894], [17.553922, 1.5115, 15.748841], [6.354737, 1.5115, 20.295979], [9.792832, 1.5115, 24.874481], [13.697783, 0.0, 16.850292], [17.128854, 0.0, 21.412397], [5.937227, 0.0, 25.965365], [6.363847, 1.5115, 16.845519], [9.795099, 1.5115, 21.412397], [13.212332, 1.5115, 25.984939]]}}, "run_times": ["r²SCAN relaxation of a strained layer in the DFT code, 2 runs (20 atoms): 23 to 35 s each on 16 vCPUs (AMD EPYC, Intel Xeon).", "r²SCAN bands and permittivity of a strained layer in the DFT code, 2 runs (20 atoms): 119 to 170 s each on 16 vCPUs (AMD EPYC).", "r²SCAN, HSE06, dielectric-dependent hybrid and spin–orbit levels of a strained layer in the DFT code, 2 runs (20 atoms): 60 to 83 s each on 16 vCPUs (AMD EPYC, Intel Xeon).", "r²SCAN relaxation of the superlattice (120 atoms): 226 s on 16 vCPUs (AMD EPYC)."]}